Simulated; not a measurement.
{"formula": "Nb5B2As", "space_group": "I4/mcm", "property": "relaxed structure and formation energy", "method": {"name": "r²SCAN", "program": "dft", "known_error": "On alloys and other crystals with few anions or none in our tests, it missed measured formation enthalpies by 0.05 eV per atom and volumes by 1.5% on average. Its competing phases and elements may have used any of our builds. Put on one zero, their energies agreed within 0.13 meV per atom in nine of ten, but about one magnetic run in fifty ended in another state."}, "notes": ["A learned potential took the relaxation's first steps, and DFT finished it. No distortion of lower symmetry was looked for, except any that an order of spins or orbitals brings, so the crystal may be unstable against one.", "The hull is built from a list of measured and predicted phases of these elements, in the same method. Most of those were relaxed by a learned potential and then loosely by DFT, which in a few left the potential's cell as it was.", "In our tests the cohesive energies of 22 transition metals missed by 0.4 eV per atom on average, and a compound carries its elements' errors in proportion.", "The states at the Fermi level are averaged over about 0.1 eV.", "A label such as Nb1 counts that element's sites, in the structure's order.", "Our list of phases has no other structure of this formula, so none was compared."], "values": {"formation_energy_eV_per_atom": -0.75, "energy_above_hull_meV_per_atom": 0, "cohesive_energy_eV_per_atom": 6.68, "band_gap_eV": 0.0, "states_at_fermi_level_per_eV_per_atom": 0.25, "unenhanced_sommerfeld_coefficient_mJ_per_K2_per_mol_of_atoms": 0.58, "density_g_per_cm3": 8.14, "volume_Å3_per_atom": 14.3, "magnetic_order": "none", "dimensions_of_bonding": 3, "is_polar": false, "nearest_neighbours_Å": {"B–B": 2.04, "Nb–B": 2.41, "Nb–As": 2.68}, "neighbours": {"Nb1": "4 B at 2.52 Å, 8 Nb at 2.83 Å and 2 As at 2.91 Å [NbB₄As₂ octahedron]", "Nb2": "3 B (2 at 2.41 and 1 at 2.51 Å), 2 As at 2.68 Å and 11 Nb at 2.83 to 3.35 Å", "B": "1 B at 2.04 Å and 8 Nb (4 at 2.41, 2 at 2.51 and 2 at 2.52 Å)", "As": "10 Nb (8 at 2.68 and 2 at 2.91 Å)"}, "lowest_mixture_of_other_formulas": [{"formula": "Nb3B2", "space_group": "P4/mbm", "share_of_atoms": 0.625, "formation_energy_eV_per_atom": -0.713, "structure_is_from": "the Materials Project"}, {"formula": "Nb2As", "space_group": "Pnnm", "share_of_atoms": 0.375, "formation_energy_eV_per_atom": -0.64, "structure_is_by_analogy": true}], "energy_above_that_mixture_meV_per_atom": -65}, "structure": {"cell": {"a": 6.266, "c": 11.655}, "sites": [["Nb", "4c", 0, 0, 0], ["Nb", "16l", 0.1668, 0.6668, 0.1375], ["B", "8h", 0.3851, 0.8851, 0], ["As", "4a", 0, 0, 0.25]], "relaxed_in": "r²SCAN", "before_relaxation": {"source": "a calculated one from the Alexandria database", "space_group": "I4/mcm", "cell": {"a": 6.297, "c": 11.719}, "sites": [["Nb", "4c", 0, 0, 0], ["Nb", "16l", 0.1667, 0.6667, 0.1373], ["B", "8h", 0.3852, 0.8852, 0], ["As", "4a", 0, 0, 0.25]]}}, "notes_on_the_results": {"notes": ["The formation energy is relative to bcc Nb, α-rhombohedral B and black As (not its usual form).", "The relaxed crystal is itself among the listed phases, one from Alexandria.", "No lower state came from starting with parallel spins.", "Its electrons could fill whole bands, but these overlap the next by at least 0.73 eV."]}, "run_times": {"relaxation_and_ground_state": ["The learned potential PET-MAD, first guess at the structure, which DFT may not use (16 atoms): 13 s on 4 vCPUs (Intel Xeon).", "r²SCAN single point, 5 runs (16 atoms): from 9 s (147 k-points, light settings) to 21 s (432 k-points) on 4 vCPUs (AMD EPYC), summing to 79 s.", "r²SCAN relaxation (16 atoms, 200 k-points, 6 steps): 10 s on 16 vCPUs (AMD EPYC).", "r²SCAN single point with band energies (16 atoms, 200 k-points, bands at 112 k-points): 13 s on 16 vCPUs (AMD EPYC).", "Together these used 12 vCPU-minutes."]}}